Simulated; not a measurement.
{"formula": "NaCa2PbCl8", "space_group": "P2/m", "property": "effective masses", "method": {"name": "r²SCAN+rVV10 without spin–orbit coupling or phonons, as the bare bands' conductivity masses, averaged over each edge's carriers at 300 K", "program": "The DFT code and BoltzTraP2 26.3.1"}, "notes": ["A carrier's mass is the harmonic mean over directions.", "The distance to the next band is the least at one k-point, among the states within 0.1 eV of the edge.", "The moments are held in their order, which a real crystal may have lost at 300 K. Another order, even of nearly the same energy, can halve or double a heavy mass.", "The remaining notes are on the crystal's structure and ground state.", "r²SCAN+rVV10 can choose the wrong magnetic order, or give one to a crystal that really has none."], "caution": "Some of these results are doubtful; see the notes after them.", "values": {"electron_mass_mₑ": 8.0, "electron_masses_by_direction_mₑ": {"at 15° from [101]": 6.4, "at 18° from [10−1]": 8.5, "along b": 9.6}, "electron_density_of_states_mass_mₑ": 7.2, "effective_density_of_conduction_states_at_300_K_per_cm3": 4.8e+20, "distance_to_the_next_conduction_band_of_its_spin_eV": 4.54, "hole_mass_mₑ": 5.9, "hole_masses_by_direction_mₑ": {"along [10−1]": 3.8, "along b": 6.5, "at 2° from [101]": 11}, "hole_density_of_states_mass_mₑ": 6.7, "effective_density_of_valence_states_at_300_K_per_cm3": 4.3e+20, "distance_to_the_next_valence_band_of_its_spin_eV": 0.62}, "structure": {"cell": {"a": 6.154, "b": 8.235, "c": 6.484, "beta": 90.14}, "sites": [["Na", "1a", 0, 0, 0], ["Ca", "2l", 0.5, 0.2417, 0.5], ["Pb", "1b", 0, 0.5, 0], ["Cl", "2m", 0.2642, 0, 0.3386], ["Cl", "2n", 0.2568, 0.5, 0.3506], ["Cl", "4o", 0.2444, 0.2574, 0.8462]], "relaxed_in": "r²SCAN+rVV10", "starting_structure": "a calculated one from the Alexandria database"}, "ground_state": {"method": "r²SCAN+rVV10", "program": "dft", "energy_above_hull_meV_per_atom": 68, "magnetic_order": "antiferromagnetic"}, "notes_on_the_results": {"notes": ["The gap of these bands, 0.28 eV, is well under HSE06's, 0.83, so their edges may be other states than the real ones, or have other shapes.", "The magnetic cell is twice as large as the crystal's primitive cell. That folds the bands, so the next band can be the same one, brought from another wavevector.", "The remaining notes are on the crystal's structure and ground state.", "In r²SCAN+rVV10, a gap as narrow as this crystal's is often half the real one, or less.", "By the formula's charges, its Pb has a partly filled s shell, so in the real crystal those ions may split into two valences, and have no moments. In our tests the lowest forms of BaBiO₃, SrBiO₃ and BiO₂ had two Bi sites and no moments."], "on_the_method": {"known_error": "We have no test on magnets or on bands as narrow as its electrons' and holes', whose masses depend strongly on the functional, and whose real carriers often hop as small polarons."}}, "run_times": {"this_property": ["r²SCAN+rVV10 single point with band energies, 6 runs (24 atoms, 128 k-points, spin-polarised): from 54 s (bands at 27 k-points) to 2.5 min (bands at 320 k-points) on 16 vCPUs (Intel Xeon), summing to 11 min.", "BoltzTraP2, band interpolation and Boltzmann transport (24 atoms, 4 bands, 389 irreducible k-points): 3 s on 4 vCPUs (Intel Xeon).", "Together these used 2.8 vCPU-hours."]}}